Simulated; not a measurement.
{"formula": "Cu13Ge3MoS16", "space_group": "P-43n", "property": "surface energy and work function", "of": {"face": "(1 1 0)", "terminations": ["Cu3GeS4, with Cu3GeS4 at 1.85 Å and Cu4MoS4 at 3.73 Å beneath it as cut", "Cu3GeS4, with Cu4MoS4 at 1.88 Å beneath it as cut"]}, "method": {"name": "r²SCAN on a slab", "program": "dft", "known_error": "In our r²SCAN tests, work functions were 0.2 eV too low on average and up to 0.7 (37 faces of 16 crystals), and five elements' mean surface energies within 21% of measurement; compounds' are untested."}, "notes": ["The surface stress is rough: in our test on one face of a metal, it went from 0.8 to 1.9 N/m with the mesh and the thickness.", "The cut breaks 7.6 Cu–S (2.26 to 2.35 Å) and 2.5 Ge–S (2.25 Å) bonds per nm², for the two new faces together.", "The slab's two sides differ, so its energy and stress are their means, and any pair of numbers is in the order of the terminations.", "The slab is bare and stoichiometric. A learned potential (PET-OMat) chose its cut and starting positions, from which r²SCAN relaxed it, with its middle held. A reconstruction may have been missed, and no other thickness was tried."], "structure": {"cell": {"a": 10.549}, "sites": [["Cu", "6c", 0.25, 0.5, 0], ["Cu", "8e", 0.2472, 0.2472, 0.2472], ["Cu", "12f", 0.2581, 0, 0], ["Ge", "6d", 0.25, 0, 0.5], ["Mo", "2a", 0, 0, 0], ["S", "8e", 0.3759, 0.3759, 0.3759], ["S", "24i", 0.1216, 0.3737, 0.6286]], "relaxed_in": "r²SCAN", "starting_structure": "a measured one from the Crystallography Open Database", "slab": {"atoms": 132, "thickness_A": 14.9, "surface_cell": {"a": 10.55, "b": 14.92, "gamma": 90.0}}}, "values": {"mean_surface_energy_J_per_m2": 0.58, "work_function_eV": [5.38, 5.24], "mean_tensile_surface_stress_averaged_over_directions_N_per_m": 0.0, "outer_atoms_move_out_from_slab_middle_A": [{"Cu": {"least": -0.74, "greatest": -0.38}, "S": {"least": 0.01, "greatest": 0.21}, "Ge": -0.52}, {"S": {"least": -0.05, "greatest": 0.37}, "Cu": -0.47, "Ge": -0.5}]}, "ground_state": {"method": "r²SCAN", "program": "dft", "energy_above_hull_meV_per_atom": 0, "magnetic_order": "none"}, "notes_on_the_results": {"notes": ["Another cut of this face gives 0.65 J/m².", "The remaining notes are on the crystal's structure and ground state.", "The ground state's Fermi level lies less than 0.1 eV below a gap of about 0.7 eV, with 2 holes between them for every 66 atoms."]}, "run_times": {"this_property": ["The learned potential PET-OMat, first guess at the structure, which DFT may not use (66 atoms): 9 s on 4 vCPUs (Intel Xeon).", "The learned potential PET-OMat, screening and relaxations of candidate slabs, 5 runs: from 10 s (at most 112 atoms) to 4.0 min (at most 165 atoms, 2 faces) on 16 vCPUs, summing to 10 min.", "r²SCAN relaxation in a fixed cell, 6 runs (cell with vacuum): from 5.6 min (132 atoms, 9 k-points, 5 steps) to 15 min (132 atoms, 12 k-points, 7 steps) on 16 vCPUs (Intel Xeon), summing to 54 min.", "r²SCAN single point, 9 runs: from 2.8 min (66 atoms, 36 k-points, cell with vacuum) to 14 min (66 atoms, 216 k-points) on 16 vCPUs (Intel Xeon), summing to 63 min.", "Together these used 34 vCPU-hours.", "These runs were for 6 cuts of its faces together."]}}